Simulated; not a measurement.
{"formula": "Ca10(AsO4)6Se", "space_group": "P-3", "property": "band gap under pressure", "method": {"name": "r²SCAN, from cells of slightly less and more volume with the shape and atoms relaxed, at 0 K", "program": "dft", "known_error": "In our tests of r²SCAN on nine mostly stiff crystals without moments, the gap's dE/d ln V was on average 1.0 eV from the measured one and its dE/dP 7 meV per GPa, though a soft crystal's error per GPa can be many times that."}, "notes": ["The remaining notes are on the crystal's structure and ground state.", "The gap in r²SCAN is typically 20 to 30% too narrow, by our tests."], "values": {"gap_slope_with_pressure_meV_per_GPa": 51.9, "gap_slope_with_log_volume_eV": -4.27, "least_direct_gap_slope_with_log_volume_eV": -4.38, "hydrostatic_bulk_modulus_GPa": 82.1}, "structure": {"cell": {"a": 9.757, "c": 6.983}, "sites": [["Ca", "2d", "1/3", "2/3", 0.0012], ["Ca", "2d", "1/3", "2/3", 0.4845], ["Ca", "6g", 0.019, 0.2628, 0.2588], ["As", "6g", 0.025, 0.3995, 0.7513], ["O", "6g", 0.0712, 0.2932, 0.5997], ["O", "6g", 0.1005, 0.402, 0.9683], ["O", "6g", 0.1158, 0.5932, 0.6871], ["O", "6g", 0.1742, 0.688, 0.252], ["Se", "1a", 0, 0, 0]], "relaxed_in": "r²SCAN", "starting_structure": "a guess, made by putting other elements into another crystal's structure, and relaxing or resizing it with learned potentials"}, "ground_state": {"method": "r²SCAN", "program": "dft", "energy_above_hull_meV_per_atom": 0, "band_gap_eV": 3.43, "magnetic_order": "none"}, "notes_on_the_results": {"notes": ["With 2% less and more volume (steps of 0.02 in ln V), and the shape and atoms relaxed, the pressure changes by +1.73 and −1.56 GPa, which is a bulk modulus of 82.1 GPa. Each 1% of volume changes a by 0.38% and c by 0.24%.", "The r²SCAN gap changes by +82 meV when squeezed and by −89 meV when stretched, so dE/d ln V is −4.27 eV and dE/dP is 51.9 meV per GPa.", "The least direct gap changes by +84 meV when squeezed and by −91 meV when stretched, so its dE/d ln V is −4.38 eV and its dE/dP is 53.3 meV per GPa."]}, "run_times": {"this_property": ["r²SCAN relaxation in a fixed cell, 5 runs (41 atoms, 72 k-points): from 25 s (2 steps) to 49 s (6 steps) on 16 vCPUs (AMD EPYC), summing to 3.0 min.", "r²SCAN single point with band energies, 3 runs (41 atoms, bands at 26 k-points): from 19 s (24 k-points) to 21 s (18 k-points) on 16 vCPUs (AMD EPYC), summing to 61 s.", "Together these used 65 vCPU-minutes."]}}